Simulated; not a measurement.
{"formula": "Cs2RbInP2", "space_group": "Ibam", "property": "point defect", "of": {"defect": "Ba on Rb's site"}, "method": {"name": "HSE06 supercell at one k-point, with the atoms held where r²SCAN+rVV10 left them after a search in PBEsol, and corrected for its size", "program": "VASP 6.6.1, with our DFT code for the band gap and the permittivities, and pydefect 0.10.1 for the correction"}, "notes": ["Charges from +1 to −3 were calculated, in a supercell of 48 atoms whose images lie 10.4 Å apart. There, at one mean-value k-point, away from Γ, VASP relaxed 19 defect structures with PBEsol, and then, with r²SCAN+rVV10, the best at each charge that the defect held. A relaxation stops, often at its first step in the second functional, once it is predicted to gain under 4 meV more in the first or 8 meV in the second, and that gain is counted. One that runs out of steps may have up to 50 meV left. The size correction (after Kumagai and Oba) uses a static permittivity of 9.5 to 14.1 by axis.", "Only the nearest neighbours are listed, so longer bonds may be left out.", "A shallow level's depth isn't the hybrid's own, since the model takes its mass and permittivity from the study in r²SCAN.", "The remaining notes are on the crystal's structure and ground state.", "The gap in r²SCAN+rVV10 is typically 20 to 30% too narrow, by our tests."], "values": {"host_band_gap_eV": 1.55, "stable_charges": [1, 0], "transition_levels": [{"charges": "+1/0", "above_valence_band_eV": 1.53, "below_conduction_band_eV": 0.03, "kind": "shallow donor"}]}, "structure": {"cell": {"a": 7.793, "b": 15.658, "c": 6.931}, "sites": [["Cs", "8j", 0.2345, 0.3218, 0], ["Rb", "4a", 0, 0, 0.25], ["In", "4b", 0.5, 0, 0.25], ["P", "8j", 0.1808, 0.5909, 0]], "relaxed_in": "r²SCAN+rVV10", "starting_structure": "a calculated one from the Alexandria database"}, "ground_state": {"method": "r²SCAN+rVV10", "program": "our DFT code", "energy_above_hull_meV_per_atom": 0, "magnetic_order": "none"}, "notes_on_the_results": {"notes": ["VASP then ran HSE06 on three of the defect's structures and on the perfect cell, with the atoms held. Those are the states that were stable in r²SCAN or might become so, and the hybrid hasn't tested any other charge. The valence-band top is the perfect cell's highest level, moved by r²SCAN's step from its k-point to the true top, and the gap of 1.6 eV is HSE06's by our DFT code.", "As the Fermi level rises through the gap, the defect's charge goes from +1 to 0. (+1/0) is shallow: no deeper state of its electron was found, and a hydrogen-like model with a calculated band mass of 0.22 free-electron masses binds it by roughly 0.025 eV. No negative state was found to be stable in the gap.", "Counting from the valence-band top, the study from r²SCAN+rVV10's energies, in the same gap, has (+1/0) shallow, about 0.025 eV from the conduction-band bottom by a hydrogen-like model.", "At a charge of +1, it has 4 P at 3.22 Å, 2 Rb at 3.62 Å, 2 In at 3.85 Å and 4 Cs at 3.97 Å, where Rb had 4 P at 3.35 Å, 2 Rb at 3.47 Å, 4 Cs at 3.88 Å and 2 In at 3.90 Å."], "on_the_method": {"known_error": "Twenty donors' levels were 0.13 eV from measured ones on average, but the eight deeper than 0.1 eV were 0.3 off and the worst 1.2."}}, "run_times": {"this_property": ["Our DFT code, r²SCAN single point, 2 runs (12 atoms): 11 s (24 k-points) and 16 s (96 k-points) on 4 vCPUs (Intel Xeon).", "Our DFT code, r²SCAN single point with band energies, 3 runs (12 atoms): from 14 s (48 k-points, bands at 4 k-points) to 22 s (24 k-points, bands at 30 k-points) on 4 vCPUs (Intel Xeon), summing to 52 s.", "Our DFT code, HSE06 single point with band energies (12 atoms, 32 k-points, bands at 2 k-points): 1.7 min on 16 vCPUs (AMD EPYC).", "Our DFT code, r²SCAN DFPT Γ-point phonons, permittivity and Born charges with their ground state (12 atoms, 48 k-points, further k-points of its own for the field's response): 43 s on 16 vCPUs (AMD EPYC).", "pydefect, finite-size charge corrections, 29 runs: 2 to 5 s each on 4 vCPUs, summing to 94 s.", "Its runs, timed or not, include those on the perfect crystal, and the semilocal search for the defect's structures."]}}